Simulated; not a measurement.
{"formula": "VRh3", "space_group": "Pmmn", "property": "Bader charges", "method": {"name": "r²SCAN, with Bader's analysis of the density", "program": "our DFT code", "known_error": "In our tests on over 100 crystals, our DFT code's and VASP's mean charges of an element differed by 0.01 e in the median, and by about 0.3 e at most, in perchlorates, where our DFT code's match a calculation with all the electrons."}, "notes": ["A Bader charge is not an oxidation state: in a salt it's usually smaller, and in an alloy it also counts how the atoms share the space.", "Our own script averages the atoms' charges, and gives any maximum of the density on a bond between two like atoms of a non-metal or metalloid to those atoms.", "Electrons between the atoms, as in an electride, count as an atom's unless the density has a maximum there."], "caution": "The crystal's structure or ground state is in some doubt; see the notes after the results.", "structure": {"origin_choice": 2, "cell": {"a": 4.265, "b": 5.396, "c": 4.674}, "sites": [["V", "2a", 0.25, 0.25, 0.1691], ["Rh", "2b", 0.25, 0.75, 0.1631], ["Rh", "4e", 0.25, 0.0028, 0.6714]], "relaxed_in": "r²SCAN", "starting_structure": "a calculated one from the Alexandria database"}, "values": {"mean_charges_e": {"V": 1.26, "Rh": -0.42}, "mean_basin_volumes_Å3": {"V": 9.1, "Rh": 14.9}}, "ground_state": {"method": "r²SCAN", "program": "our DFT code", "energy_above_hull_meV_per_atom": 43, "magnetic_order": "none"}, "notes_on_the_results": {"notes": ["The remaining notes are on the crystal's structure and ground state.", "The crystal lies 43 meV per atom above another structure of this formula, one from the Materials Project in space group P6_3/mmc.", "Another structure of this formula, a measured one (COD 1523066) in space group Pm-3m, lies 34 meV per atom below the crystal."]}, "run_times": {"this_property": ["Our DFT code, r²SCAN single point with Bader charges (8 atoms, 864 k-points): 51 s on 4 vCPUs (Intel Xeon)."]}}